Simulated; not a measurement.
{"material": "amorphous SiO₂/largely crystalline HfO₂ with an oxide layer of 50% Ca and 50% V", "family": "dipole layers between amorphous silica and largely crystalline hafnia", "design": {"dopant": "V", "codopant": "Ca", "share": 50}, "added_cations_1e14_per_cm2": {"Ca": 3.63, "V": 3.63}, "method": "Learned potentials made this structure. NEP89 quenched the two films, and PET-MAD relaxed them, and then, with every mass set to 25 u, melted the middle of the stack at 5000 K, held it at 3200 K for 4.5 ps, cooled it to 1400 K in 9 ps and then to 100 K, and relaxed it. r²SCAN at 500 eV (PAW, Γ point, dipole correction) then relaxed it for up to 12 steps, towards 0.12 eV/Å. Atoms tagged 0 stayed where the potentials put them, and those tagged 2 moved as one body. The undoped stacks' and crystalline oxides' values were calculated beforehand in the DFT code, with the same PAW files. A threshold shift is the vacuum step of a blank, which is the same stack with a layer of HfO₂, less this stack's.", "check_against_measurements": "This method missed its check: for six elements, differences between mean shifts were 0.32 V off, where 0.25 was allowed and predicting no change gives 0.44. That supports a large change's direction, and not its size. The other quantities are unchecked. No measured shift was compared for Ca. No measured shift was compared for V.", "limits": "There is no silicon channel, gate metal or fixed charge, and the layer was put at the interface by hand. The potentials have no explicit long-range electrostatics. PET-MAD's energies favour large dipoles more than r²SCAN's do, so it probably exaggerates differences between layers. The slab's free faces can set its gap. The melt's height is fixed by an assumed volume for each oxide, which the added thickness mostly repeats.", "note": "This is one small glass. Its step scatters from glass to glass by 0.6 to 1.2 V, depending on the layer, so only the mean of many is a prediction. A state's shares are as the DFT code divides it among the atoms, and another division would give other shares.", "zero_of_the_shifts": "The blank only adds HfO₂ to HfO₂, which should shift nothing, yet its vacuum step lies 0.26 ± 0.05 V from that of the stack with no layer, for an unknown cause. So the zero of these shifts is unsure by about that much, and those from the blank were mostly more negative than the measured ones.", "threshold_shift_of_all_cells_V": {"mean": -0.454, "standard_error": 0.074, "cells": 126, "mean_from_the_stack_with_no_layer": -0.197}, "r2SCAN": {"vacuum_step_hafnia_less_silica_eV": -0.927, "slab_gap_eV": 2.414, "highest_filled_state_shares": {"O": 0.93, "Si": 0.04, "Hf": 0.0, "Ca": 0.02, "V": 0.0}, "lowest_empty_state_shares": {"O": 0.28, "Si": 0.02, "Hf": 0.01, "Ca": 0.01, "V": 0.69}, "threshold_shift_V": -0.661, "largest_force_left_eV_per_angstrom": 0.934, "dopants": {"Ca": {"effective_coordination_number": 4.9, "oxygen_bond_angstrom": 2.3, "share_of_its_oxygens_on_Si": 0.2, "share_of_its_oxygens_on_Hf": 0.65}, "V": {"effective_coordination_number": 3.83, "oxygen_bond_angstrom": 1.716, "share_of_its_oxygens_on_Si": 0.19, "share_of_its_oxygens_on_Hf": 0.56}}, "Si_O_Si_bridges": 45, "oxygens_on_one_Si": 6, "O_O_bonds": 0}, "structure_from_the_learned_potentials": {"cell_angstrom": [10.5, 10.5, 29.0], "elements": "O Si O O Si O O O O O O O Si Si O O Si Si O O Si O O O O O O Si Si O Si Si O Si Si Si O Si O O O Si Si O O O O O Si Si O O Si Si O O O O O O Si O O O O Si O O O O Si O O O O Hf O O Hf O O O O O O O Hf O O O O O O Hf O O O O Hf O O O Hf Hf O O Hf Hf O O O O O O O O Hf O Hf O Hf Hf O Hf O Hf O Hf O Hf Hf O Hf O O Hf O Hf Hf O O Hf O Hf O Ca O O V O O O O V O O O O O V O Ca O V Ca Ca", "tags": "1110101000100111000001001001111110110001010111110001001000010100101100101222221122111122212121221122121111222111111212221222212121112121222112111111111111111111111111", "positions_angstrom": [[2.254, 5.517, 9.733], [1.826, 6.67, 10.767], [10.283, 1.864, 10.804], [10.174, 3.996, 5.071], [6.081, 1.726, 11.561], [6.128, 1.006, 5.549], [5.652, 1.59, 10.01], [4.032, 7.667, 8.172], [0.287, 7.834, 7.387], [8.171, 8.088, 7.737], [10.288, 8.515, 12.489], [9.475, 1.37, 5.462], [5.433, 10.312, 6.443], [3.081, 4.21, 9.35], [9.644, 8.494, 9.77], [8.68, 10.343, 11.454], [9.619, 8.668, 8.137], [2.504, 10.096, 6.705], [2.319, 4.42, 5.45], [2.261, 8.677, 5.903], [0.765, 8.012, 5.843], [6.726, 6.914, 9.734], [1.303, 0.606, 6.332], [10.314, 9.224, 5.232], [8.266, 7.076, 11.725], [5.412, 8.695, 6.126], [7.575, 3.194, 5.373], [2.098, 4.08, 13.357], [4.785, 9.359, 11.849], [4.415, 4.218, 10.272], [6.691, 6.911, 11.344], [8.773, 1.311, 10.75], [10.209, 4.124, 9.672], [4.936, 7.294, 6.868], [4.818, 4.394, 11.836], [0.688, 3.216, 10.601], [6.409, 2.52, 7.675], [6.594, 1.3, 8.737], [6.242, 6.45, 7.315], [2.081, 2.965, 9.77], [8.523, 5.543, 8.295], [9.686, 7.657, 11.184], [10.264, 0.127, 6.116], [8.122, 1.182, 9.271], [1.094, 3.795, 12.082], [2.587, 6.825, 12.123], [5.946, 5.573, 11.925], [5.924, 8.205, 11.926], [9.132, 2.937, 5.78], [0.816, 5.0, 5.703], [6.099, 10.469, 7.926], [1.999, 8.028, 9.901], [6.217, 2.586, 6.05], [9.75, 4.507, 8.169], [1.532, 5.294, 14.369], [9.269, 3.171, 7.384], [0.504, 5.069, 7.301], [4.152, 6.164, 5.992], [0.719, 6.55, 5.139], [4.213, 9.365, 10.333], [3.755, 4.588, 6.222], [3.556, 4.54, 12.818], [2.544, 9.824, 8.297], [3.454, 4.271, 7.786], [0.218, 6.459, 10.988], [7.463, 6.754, 8.308], [5.394, 2.946, 12.331], [7.669, 2.106, 11.653], [3.888, 0.28, 6.302], [4.923, 3.544, 5.724], [3.257, 8.695, 9.189], [9.679, 10.195, 7.579], [8.738, 0.659, 20.22], [2.761, 2.462, 21.909], [0.035, 2.454, 22.104], [4.165, 7.704, 22.399], [2.793, 0.706, 23.86], [8.044, 0.706, 23.86], [10.492, 4.148, 18.443], [1.062, 5.634, 17.326], [0.029, 5.951, 22.108], [8.039, 4.205, 23.874], [6.418, 6.272, 18.184], [9.209, 4.237, 20.236], [3.38, 4.42, 16.272], [6.447, 4.231, 16.734], [9.412, 4.201, 22.399], [2.789, 4.203, 23.869], [0.354, 0.699, 23.918], [3.952, 4.236, 20.223], [2.752, 5.948, 21.912], [7.664, 6.978, 15.818], [8.002, 5.949, 21.914], [7.787, 5.998, 19.822], [8.011, 2.465, 21.913], [0.035, 9.449, 22.1], [3.999, 0.804, 20.064], [3.939, 7.713, 20.344], [1.502, 2.454, 23.491], [8.041, 7.702, 23.864], [1.503, 7.68, 19.665], [5.6, 7.709, 23.929], [5.19, 7.88, 18.829], [2.348, 9.605, 19.719], [9.106, 0.37, 16.465], [8.785, 4.476, 15.814], [4.165, 4.205, 22.398], [6.753, 2.457, 23.496], [5.281, 9.453, 22.107], [10.105, 0.535, 13.681], [9.183, 7.598, 20.26], [6.234, 9.814, 16.482], [8.952, 5.681, 18.08], [6.648, 4.205, 19.726], [3.739, 9.376, 18.236], [0.35, 7.702, 23.924], [5.136, 4.431, 18.388], [5.605, 0.705, 23.921], [9.417, 7.7, 22.396], [5.598, 4.205, 23.928], [7.951, 9.287, 19.832], [4.17, 0.707, 22.395], [2.789, 7.702, 23.866], [6.749, 5.954, 23.499], [5.286, 2.458, 22.106], [7.952, 2.499, 19.744], [5.278, 5.957, 22.113], [5.007, 0.624, 18.112], [2.759, 9.452, 21.911], [2.588, 6.026, 19.867], [7.984, 9.047, 16.12], [1.432, 2.79, 17.818], [1.501, 9.449, 23.491], [6.631, 1.814, 18.359], [8.011, 9.452, 21.912], [2.585, 2.471, 19.734], [0.347, 4.201, 23.925], [9.422, 0.701, 22.394], [6.751, 9.454, 23.493], [3.991, 2.613, 18.157], [1.467, 0.864, 19.983], [1.497, 5.949, 23.495], [6.133, 9.73, 19.118], [2.703, 2.345, 16.253], [8.477, 8.688, 18.0], [7.892, 2.323, 16.447], [3.925, 6.103, 18.357], [2.256, 2.819, 14.352], [0.245, 10.233, 16.575], [10.407, 8.733, 15.793], [1.389, 4.342, 19.872], [4.27, 1.115, 16.18], [2.835, 7.161, 15.779], [2.234, 5.652, 15.982], [0.776, 9.74, 18.118], [6.629, 7.623, 20.252], [7.875, 9.569, 14.1], [3.792, 9.288, 13.104], [9.151, 2.729, 18.166], [7.762, 5.472, 16.638], [1.483, 0.674, 15.915], [1.951, 8.046, 13.727], [5.623, 0.299, 12.232], [9.22, 9.882, 13.051], [10.431, 7.584, 18.09], [5.111, 10.322, 14.607]]}, "structure_after_r2SCAN": {"cell_angstrom": [10.5, 10.5, 29.0], "elements": "O Si O O Si O O O O O O O Si Si O O Si Si O O Si O O O O O O Si Si O Si Si O Si Si Si O Si O O O Si Si O O O O O Si Si O O Si Si O O O O O O Si O O O O Si O O O O Si O O O O Hf O O Hf O O O O O O O Hf O O O O O O Hf O O O O Hf O O O Hf Hf O O Hf Hf O O O O O O O O Hf O Hf O Hf Hf O Hf O Hf O Hf O Hf Hf O Hf O O Hf O Hf Hf O O Hf O Hf O Ca O O V O O O O V O O O O O V O Ca O V Ca Ca", "tags": "1110101000100111000001001001111110110001010111110001001000010100101100101222221122111122212121221122121111222111111212221222212121112121222112111111111111111111111111", "positions_angstrom": [[2.389, 5.496, 9.833], [1.852, 6.648, 10.814], [10.346, 1.783, 10.68], [10.174, 3.996, 5.071], [6.17, 1.691, 11.572], [6.128, 1.006, 5.549], [5.688, 1.569, 10.03], [4.032, 7.667, 8.172], [0.287, 7.834, 7.387], [8.171, 8.088, 7.737], [10.385, 8.534, 12.398], [9.475, 1.37, 5.462], [5.433, 10.312, 6.443], [3.161, 4.189, 9.358], [9.672, 8.508, 9.758], [8.703, 10.307, 11.384], [9.619, 8.668, 8.137], [2.504, 10.096, 6.705], [2.319, 4.42, 5.45], [2.261, 8.677, 5.903], [0.765, 8.012, 5.843], [6.755, 6.957, 9.737], [1.303, 0.606, 6.332], [10.314, 9.224, 5.232], [8.316, 7.095, 11.74], [5.412, 8.695, 6.126], [7.575, 3.194, 5.373], [2.269, 3.853, 13.22], [4.864, 9.387, 11.794], [4.566, 4.144, 10.171], [6.746, 6.909, 11.342], [8.824, 1.28, 10.669], [10.245, 4.089, 9.654], [4.936, 7.294, 6.868], [4.936, 4.347, 11.74], [0.742, 3.151, 10.541], [6.409, 2.52, 7.675], [6.594, 1.3, 8.737], [6.242, 6.45, 7.315], [2.148, 2.945, 9.728], [8.523, 5.543, 8.295], [9.73, 7.636, 11.141], [10.264, 0.127, 6.116], [8.136, 1.159, 9.216], [1.135, 3.654, 12.048], [2.434, 6.794, 12.255], [6.043, 5.54, 11.876], [5.964, 8.181, 11.965], [9.132, 2.937, 5.78], [0.816, 5.0, 5.703], [6.099, 10.469, 7.926], [2.08, 8.021, 9.972], [6.217, 2.586, 6.05], [9.75, 4.507, 8.169], [1.767, 4.918, 14.397], [9.269, 3.171, 7.384], [0.504, 5.069, 7.301], [4.152, 6.164, 5.992], [0.719, 6.55, 5.139], [4.309, 9.371, 10.275], [3.755, 4.588, 6.222], [3.603, 4.519, 12.597], [2.544, 9.824, 8.297], [3.454, 4.271, 7.786], [0.222, 6.423, 10.87], [7.463, 6.754, 8.308], [5.521, 2.944, 12.317], [7.766, 2.082, 11.614], [3.888, 0.28, 6.302], [4.923, 3.544, 5.724], [3.284, 8.704, 9.189], [9.679, 10.195, 7.579], [9.414, 0.471, 19.759], [3.444, 2.289, 21.455], [0.718, 2.28, 21.65], [4.848, 7.53, 21.945], [3.476, 0.532, 23.406], [8.728, 0.532, 23.407], [11.151, 3.917, 18.072], [1.832, 5.461, 17.18], [0.712, 5.777, 21.654], [8.722, 4.031, 23.421], [7.117, 6.017, 17.689], [9.891, 4.028, 19.79], [3.971, 4.144, 15.785], [7.134, 3.95, 16.274], [10.095, 4.027, 21.946], [3.472, 4.029, 23.416], [1.037, 0.526, 23.465], [4.649, 4.099, 19.761], [3.435, 5.775, 21.458], [8.45, 6.575, 15.248], [8.685, 5.775, 21.46], [8.442, 5.821, 19.361], [8.694, 2.291, 21.46], [0.718, 9.275, 21.646], [4.703, 0.712, 19.73], [4.626, 7.536, 19.829], [2.186, 2.28, 23.038], [8.724, 7.528, 23.411], [2.131, 7.477, 19.3], [6.283, 7.535, 23.475], [5.901, 7.742, 18.187], [2.968, 9.341, 19.348], [9.528, 0.005, 16.21], [9.51, 4.103, 15.399], [4.848, 4.031, 21.945], [7.436, 2.283, 23.042], [5.964, 9.28, 21.654], [10.111, 0.639, 13.5], [9.845, 7.411, 19.829], [6.566, 8.556, 16.318], [9.633, 5.428, 17.623], [7.334, 4.015, 19.289], [4.307, 9.273, 17.867], [1.033, 7.528, 23.47], [5.819, 4.253, 17.95], [6.288, 0.531, 23.468], [10.1, 7.526, 21.942], [6.281, 4.031, 23.474], [8.594, 9.11, 19.404], [4.854, 0.533, 21.942], [3.472, 7.528, 23.413], [7.432, 5.78, 23.046], [5.969, 2.284, 21.653], [8.612, 2.299, 19.275], [5.961, 5.783, 21.659], [5.544, 0.527, 17.925], [3.442, 9.278, 21.457], [3.293, 5.858, 19.377], [8.47, 8.519, 15.793], [2.068, 2.574, 17.387], [2.184, 9.276, 23.038], [7.263, 1.622, 17.908], [8.694, 9.278, 21.458], [3.205, 2.323, 19.34], [1.03, 4.027, 23.472], [10.105, 0.527, 21.94], [7.434, 9.28, 23.04], [4.602, 2.459, 17.755], [2.168, 0.662, 19.53], [2.18, 5.775, 23.042], [6.794, 9.633, 18.724], [3.308, 2.057, 15.862], [9.055, 8.319, 17.616], [8.524, 2.036, 15.942], [4.612, 5.918, 17.838], [2.649, 2.512, 14.025], [0.702, 9.988, 16.28], [10.936, 8.472, 15.446], [2.074, 4.114, 19.504], [4.909, 0.784, 15.893], [3.362, 6.928, 15.349], [2.83, 5.42, 15.707], [1.252, 9.506, 17.806], [7.278, 7.45, 19.706], [7.974, 9.595, 14.029], [3.867, 9.292, 13.026], [9.795, 2.512, 17.7], [8.48, 5.115, 16.174], [1.959, 0.39, 15.587], [2.069, 8.226, 13.759], [5.766, 0.25, 12.207], [9.314, 9.877, 12.939], [11.071, 7.334, 17.75], [5.456, 9.546, 14.599]]}, "run_times": ["melt and quench of 2 cells with the learned potential PET-MAD, 64 runs (166 atoms): 2,355 to 5,177 s each on 4 vCPUs (AMD EPYC, Intel Xeon).", "r²SCAN relaxation, 128 runs (166 atoms): 123 to 894 s each on 16 vCPUs (AMD EPYC, Intel Xeon).", "HSE06 single point, 4 runs (166 atoms): 862 to 1,132 s each on 16 vCPUs (Intel Xeon)."]}